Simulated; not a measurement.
{"title": "Diffusion of Ir through TiSi, by Si vacancies", "series": ["Guests in TiSi, on the Si site", "Ir in silicides, on a non-metal's site"], "method": "Plane-wave PAW DFT in our DFT code, in a neutral periodic cell of the ideal crystal, of fixed size, at 0 K, with no zero-point energy or spin–orbit coupling. The learned potential PET-MAD-S 1.6 proposed starting structures, and gives none of the values. r²SCAN relaxed them with quicker settings: a 2×2×2 k-mesh, a smearing of 0.2 eV, coarser grids, larger cores for a host's late metals, and plane waves that fade out around 390 eV. r²SCAN's energies are single points at those structures, on a 6×6×5 mesh (interpolated from a coarser one) with that cutoff at 570 eV and a search for lower electronic and magnetic states, and are extrapolated from a smearing of 0.1 eV to none. PBEsol, RPBE and optB86b-vdW gave single points on the coarse mesh, with spin only where r²SCAN has moments and with those structures stretched to each one's own lattice, and take r²SCAN's correction for the mesh.", "search": "The potential found 24 forms and tried 105 paths between them. r²SCAN then made 19 relaxations, screened the saddles that could matter by single points, and made 12 climbing-image elastic bands, from bent starts. No saddle's vibrations were calculated. The search allows one vacancy, within 5.0 Å of the guest, and at most one host atom on a wrong site, so it leaves out clusters of vacancies. This is diffusion through the perfect lattice, while in a real film grain boundaries are often much faster.", "definitions": "The migration barrier is the highest saddle of the lowest path found on which the guest can travel without end, over the defect's lowest form. The pair has to travel as a whole, so the vacancy must also get round the guest, or leave it and come back. A binding energy is positive where the two attract. The activation energies are the highest saddle over the lone guest on its site, with and without the cost of making the vacancy, and hold at low temperature while few guests are paired. But where a vacancy costs less than the binding energy, most guests on these sites are paired in equilibrium, so the one with equilibrium vacancies counts from the pair, and equals the migration barrier. Clusters aren't allowed for. A guest that prefers another sort of site has to pay that difference too. A removed host atom goes to a reservoir at either of two limits. Each is where the host meets that pure element (hexagonal close-packed Ti; diamond-cubic Si) or, if that comes first, where the other element's vacancies cost nothing. Each method has its own limits, which are named as in r²SCAN. These are outer bounds, which ignore antisites, the host's other compounds and any that the guest would form. A relaxation volume is by how much the defect would swell the crystal at a fixed shape (which the bulk modulus also assumes), and directions are on the conventional cell's three axes.", "known_errors": "Against measurements, the main method's activation energies with equilibrium vacancies, taken at a pure element's chemical potential or midway between the two and not at these records' narrower limits, were 51% off on average (2.25 eV, and at worst 101% too high, for Mo in MoSi₂) for 10 cases in TiC, ZrC, NbC, NiAl, MoSi₂, TiSi₂, CoSi₂ and TiN, and 9 were too high. That misses our mark for the values. The other functionals erred alike. The cell's size and the search's limits explain a part. The rest, which wasn't tested, is probably that real samples are off stoichiometry, and diffuse by clusters of defects or along boundaries. So diffusion in a real film may be many decades faster. The barrier wasn't checked apart from the other terms. In tests, a final mesh 1.6 times as dense moved 9 barriers by 0.01 eV on average (0.4% of their size, and 0.03 eV at most), and 21 vacancies' formation energies by 0.03 eV on average (1.4% of their size, and 0.13 eV at most). Cells of twice the size moved 14 barriers by 0.09 eV on average (3.0% of their size, and 0.39 eV at most), and 12 vacancies' formation energies by 0.07 eV on average (2.3% of their size, and 0.29 eV at most). VASP in our DFT code's place moved 7 barriers by 0.01 eV on average (0.3% of their size, and 0.02 eV at most), and 4 vacancies' formation energies by 0.01 eV on average (0.3% of their size, and 0.02 eV at most). The search can miss a lower path or form. Of 53 routes that a test searched again, twice as hard and with other potentials, 4 ended with a saddle or a resting form over 0.1 eV lower, and 2 with one that much higher, by up to 23% of the barrier. Binding energies are less sure in proportion. The denser mesh moved 7 of them by 0.03 eV on average (9% of their size, and 0.06 eV at most), and the larger cells moved 10 by 0.04 eV (10%, and 0.14 eV at most).", "doubts": ["Some of these results are doubtful; see the notes after them."], "host": {"name": "TiSi", "structure": "FeB type", "space_group": "Pnma (62)", "r²SCAN lattice constants, Å": [6.507, 3.631, 4.99], "r²SCAN bulk modulus, GPa": 155, "supercell": "96 sites, at least 11.91 Å from their images", "formation energy, eV per atom": {"r²SCAN": -0.8, "PBEsol": -0.85, "RPBE": -0.74, "optB86b-vdW": -0.77}, "r²SCAN mean Bader charges, e": {"Ti": 1.26, "Si": -1.26}, "r²SCAN chemical potentials, in eV from the pure elements'": {"Ti-rich": {"Ti": 0.0, "Si": -1.61}, "Si-rich": {"Ti": -1.61, "Si": 0.0}}}, "values": {"migration barrier, eV": {"r²SCAN": 3.02, "PBEsol": 2.76, "RPBE": 2.78, "optB86b-vdW": 2.79}, "vacancy's formation energy, eV": {"against pure Si": {"r²SCAN": 2.82, "PBEsol": 3.01, "RPBE": 2.55, "optB86b-vdW": 2.8}, "Ti-rich": {"r²SCAN": 1.21, "PBEsol": 1.3, "RPBE": 1.07, "optB86b-vdW": 1.25}, "Si-rich": {"r²SCAN": 2.82, "PBEsol": 3.01, "RPBE": 2.55, "optB86b-vdW": 2.8}}, "activation energy with equilibrium vacancies, eV": {"Ti-rich": {"r²SCAN": 3.77, "PBEsol": 3.61, "RPBE": 3.45, "optB86b-vdW": 3.63}, "Si-rich": {"r²SCAN": 5.37, "PBEsol": 5.32, "RPBE": 4.93, "optB86b-vdW": 5.17}}, "binding energy of the lowest pair, eV": {"r²SCAN": 0.46, "PBEsol": 0.44, "RPBE": 0.4, "optB86b-vdW": 0.42}, "activation energy at a fixed concentration of vacancies, eV": {"r²SCAN": 2.56, "PBEsol": 2.31, "RPBE": 2.38, "optB86b-vdW": 2.37}, "r²SCAN binding energy of a pair 4.91 Å apart, partly with the quicker settings, eV": 0.09, "the path's highest hop that moves the guest": {"in which": "the guest moves 2.28 Å, an atom of Si moves 2.27 Å and an atom of Ti moves 2.1 Å", "its top over the lowest pair, eV": {"r²SCAN": 3.02, "PBEsol": 2.72, "RPBE": 2.74, "optB86b-vdW": 2.73}}, "directions": "That barrier is for travel along [0 1 0] or any equivalent. A vacancy that goes further than 5.0 Å from the guest wasn't tried, and might open more directions at that barrier.", "migration barrier in all three dimensions (an upper bound), eV": {"r²SCAN": 3.32, "PBEsol": 3.14, "RPBE": 3.01, "optB86b-vdW": 3.06}, "agreement": "r²SCAN, PBEsol, RPBE and optB86b-vdW put the migration barrier from 2.76 to 3.02 eV, a spread of 9% of r²SCAN's value."}, "rates": {"about": "Each is log₁₀ of a rate in s⁻¹, as ν exp(−E/kT) with that functional's energy. ν is 6.1 THz, the frequency in a sine-shaped well of the limiting hop's r²SCAN height, length and mass. That leaves out the entropy and the number of equivalent hops, which can add two or more decades, and an error of 0.1 eV is 0.75 decades at 400 °C.", "one pair's passages over the highest saddle": {"100 °C": {"r²SCAN": -28.0, "PBEsol": -24.4, "RPBE": -24.8, "optB86b-vdW": -24.9}, "400 °C": {"r²SCAN": -9.8, "PBEsol": -7.8, "RPBE": -8.1, "optB86b-vdW": -8.1}, "800 °C": {"r²SCAN": -1.4, "PBEsol": -0.2, "RPBE": -0.3, "optB86b-vdW": -0.3}}}, "the lowest form, in r²SCAN": {"form": "The guest is on a site of Si, 0.09 Å from its centre. Empty site: Si (3.3 Å from the guest).", "guest's nearest atoms' distances, Å": {"Si": [2.42, 2.42], "Ti": [2.46, 2.54, 2.54, 2.61, 2.61, 2.78, 2.88]}, "guest's Bader charge, e": -2.35, "guest's Bader volume, Å³": 24.9, "guest's moment, μB": 0.0, "relaxation volume, Å³": 2.6, "atoms around the guest (x y z from it, Å)": "Si -0.64 1.81 1.48; Si -0.64 -1.81 1.48; Ti 0.76 0.00 -2.34; Ti 1.73 1.85 0.12; Ti 1.73 -1.85 0.12; Ti -1.51 1.82 -1.10; Ti -1.51 -1.82 -1.10; Ti 0.78 0.00 2.66; Ti -2.51 0.00 1.42; Si -3.33 0.00 -1.02"}, "the highest saddle, in r²SCAN": {"on a hop in which": "an atom of Si moves 1.96 Å", "that atom's nearest atoms' distances, Å": {"Ti": [2.51, 2.57, 2.6, 2.85], "Ir": [2.52], "Si": [2.62, 2.86]}, "guest's nearest atoms' distances, Å": {"Si": [2.37, 2.39, 2.4, 2.52, 2.72], "Ti": [2.55, 2.88, 2.88]}, "guest's Bader charge, e": -1.92, "guest's Bader volume, Å³": 23.0, "guest's moment, μB": 0.02, "relaxation volume, Å³": 1.0, "atoms around the guest (x y z from it, Å)": "Si 0.82 0.40 -2.18; Si 1.36 -1.30 1.48; Si -1.92 -1.40 0.35; Si 0.90 1.23 2.01; Ti -1.36 2.09 0.50; Si -2.45 0.43 -1.10; Ti 2.28 -1.44 -1.01; Ti -1.04 -1.45 -2.27; Ti -0.05 -3.19 0.27; Ti -1.03 -1.32 2.77; Ti 2.16 2.23 -0.91; Ti -1.01 2.24 -2.24"}, "path": {"about": "Energies here are r²SCAN's with the quicker settings, over form A, which is the lowest with the final ones. These hops can be repeated without end, and each round advances the guest by 3.63 Å along [0 1 0] on average.", "forms": {"A": {"energy, eV": 0.0, "form": "The guest is on a site of Si, 0.09 Å from its centre. Empty site: Si (3.3 Å from the guest)."}, "B": {"energy, eV": 0.03, "form": "The guest is on a site of Si, 0.18 Å from its centre. Empty site: Si (3.2 Å from the guest)."}, "C": {"energy, eV": 2.63, "form": "The guest is on a site of Ti, 0.39 Å from its centre. Empty or shared site: Si (2.9 Å from the guest). An atom of Ti (2.5 Å from the guest) stands on a site of Si."}, "D": {"energy, eV": 2.15, "form": "The guest is on a site of Ti, 0.46 Å from its centre. Empty or shared site: Si (2.9 Å from the guest). An atom of Ti (2.6 Å from the guest) stands on a site of Si."}, "E": {"energy, eV": 0.33, "form": "The guest is on a site of Si, 0.14 Å from its centre. Empty site: Si (4.9 Å from the guest)."}, "F": {"energy, eV": 0.38, "form": "The guest is on a site of Si, 0.06 Å from its centre. Empty site: Si (4.9 Å from the guest)."}}, "hops": [{"from": "B", "to": "C", "in which": "the guest moves 2.78 Å and an atom of Ti moves 2.25 Å", "top, eV": 2.95}, {"from": "C", "to": "D", "in which": "an atom of Si moves 1.96 Å", "top, eV": 2.98}, {"from": "D", "to": "E", "in which": "the guest moves 2.28 Å, an atom of Si moves 2.27 Å and an atom of Ti moves 2.1 Å", "top, eV": 2.97}, {"from": "E", "to": "F", "in which": "an atom of Si moves 2.17 Å", "top, eV": 1.26}, {"from": "F", "to": "B", "in which": "an atom of Si moves 2.11 Å", "top, eV": 1.04}]}, "notes_on_the_results": {"doubts": ["A host atom's hop limits the path, and atoms can take wrong sites well under its top. Cycles with two host atoms on wrong sites weren't tried, so the barrier is an upper bound."]}, "run_times": ["r²SCAN relaxation of the perfect supercell, in our DFT code (96 atoms): 67 s on 16 vCPUs (AMD EPYC).", "r²SCAN single points at the full cutoff, on the fine mesh with a search for lower electronic states, and on the coarse mesh, in our DFT code, 11 runs (95 to 96 atoms): 28 to 97 s each on one H100.", "single points in PBEsol, RPBE, optB86b-vdW, in our DFT code, 4 runs (95 to 96 atoms): 18 to 138 s each on one H100.", "relaxations of a reference crystal or molecule in each functional, in our DFT code, 8 runs (1 to 8 atoms): 8 to 177 s each on 8 vCPUs (AMD EPYC, AMD EPYC 9755, Intel Xeon Platinum 8259CL).", "a search for forms and paths with the learned potential PET-MAD-S 1.6, which only proposes structures (95 atoms): 1,151 s on 8 vCPUs (AMD EPYC).", "a stretch of the search for the lowest path, which is many r²SCAN relaxations and elastic bands, in our DFT code (95 atoms): 697 s on one H100.", "a search for single sites' forms with the learned potential PET-MAD-S 1.6, which only proposes structures, 2 runs (95 to 96 atoms): 85 to 282 s each on 4 vCPUs (AMD EPYC, Intel Xeon).", "r²SCAN relaxations of one site, in our DFT code, 2 runs (95 to 96 atoms): 70 to 180 s each on 8 vCPUs (AMD EPYC, AMD EPYC 9755)."]}